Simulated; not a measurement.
{"formula": "LiNpClF4", "space_group": "C2/m", "property": "electric field gradients and quadrupole couplings", "method": {"name": "r²SCAN+U (U = 1 eV on Np)", "program": "dft", "known_error": "In our tests on 74 crystals, none a known magnet or with a U, 83 quadrupole couplings lay typically 10% from the measured ones, but small ones can be far off, and in four salts with nearly degenerate d orbitals Fe's Mössbauer splittings were mostly 1.6 to 3 times too large."}, "notes": ["The gradients are for atoms at rest. Vzz is the tensor's principal value of largest size. A coupling is the size of eQVzz/h, for the isotope's tabulated quadrupole moment Q (Stone, IAEA, INDC(NDS)-0833, 2021). A site's number counts its element's sites in the structure's order.", "Spin–orbit coupling is left out, which can move the gradients at and beside Np. In our tests it moved some heavy elements' by next to nothing, and Bi's in Bi₂Se₃ by over half.", "The gradients are those of the magnetic state, whose order, uneven filling of the orbitals or slight distortion can give a site a gradient or an asymmetry that the structure's symmetry forbids. Where it makes a site's atoms differ, the largest is given. An NQR line leaves out the hyperfine field of that order, which would split it.", "The remaining notes are on the crystal's structure and ground state.", "The ground state's moments on neptunium are the spins alone, without the orbital moments that spin–orbit coupling brings. The real moments on neptunium, and their order, may be quite different, or they may vanish.", "r²SCAN+U can choose the wrong magnetic order, or give one to a crystal that really has none."], "caution": "Some of these results are doubtful; see the notes after them.", "values": {"sites": {"Li": {"Vzz_1e21_V_per_m2": 0.104, "asymmetry": 0.66, "isotope": "7Li", "quadrupole_coupling_size_MHz": 0.1, "highest_NQR_line_MHz": 0.054}, "Np": {"Vzz_1e21_V_per_m2": null}, "Cl": {"Vzz_1e21_V_per_m2": 4.88, "asymmetry": 0.56, "Vzz_axis": "at 22° to its shortest bond (to Np)", "isotope": "35Cl", "quadrupole_coupling_size_MHz": 9.64, "highest_NQR_line_MHz": 5.07}, "F1": {"Vzz_1e21_V_per_m2": 5.36, "asymmetry": 0.46}, "F2": {"Vzz_1e21_V_per_m2": 5.2, "asymmetry": 0.33}, "F3": {"Vzz_1e21_V_per_m2": -4.16, "asymmetry": 0.9}}}, "structure": {"cell": {"a": 10.276, "b": 7.101, "c": 6.889, "beta": 107.56}, "sites": [["Li", "4i", 0.1303, 0, 0.2744], ["Np", "4i", 0.2703, 0, 0.8749], ["Cl", "4i", 0.4948, 0, 0.2359], ["F", "4i", 0.0552, 0, 0.8249], ["F", "4i", 0.1983, 0, 0.5519], ["F", "8j", 0.2125, 0.1878, 0.1474]], "relaxed_in": "r²SCAN+U (U = 1 eV on Np)", "starting_structure": "a calculated one from the Alexandria database"}, "ground_state": {"method": "r²SCAN+U", "program": "dft", "energy_above_hull_meV_per_atom": 19, "magnetic_order": "ferromagnetic", "kind_of_order_is_decided_in_this_method": false}, "notes_on_the_results": {"notes": ["In 10²¹ V/m², Vzz comes out as −4.68 (asymmetry 0.86) at Np. That isn't given as a value, since the f shell may be partly filled, and this calculation can't be relied on for which of its orbitals are filled.", "By Löwdin's projections, Cl's p orbital along the axis of Vzz holds 1.71 electrons, and the two across it 1.83 each on average. These counts move charge from anions to cations, so they compare only between sites with like neighbours, and to about 0.03 electron. In our tests an imbalance of under 0.2 electron followed the gradient poorly.", "Where the asymmetry is near 1, Vzz's sign and axis say little.", "The remaining notes are on the crystal's structure and ground state.", "The magnetic order is undecided, since the lowest states are too close to rank with confidence.", "The gap depends on the order: in r²SCAN+U and on the same k-points, another state, with opposed spins and no net moment, has a gap that is 0.16 eV wider.", "The electrons with a U may settle in several states, and this is the lowest that a search found in this cell."]}, "run_times": {"this_property": ["r²SCAN+U single point with electric field gradients (14 atoms, 180 k-points, spin-polarised): 30 s on 16 vCPUs (Intel Xeon).", "r²SCAN+U single point (14 atoms, 180 k-points, spin-polarised): 73 s on 16 vCPUs (Intel Xeon).", "Together these used 27 vCPU-minutes."]}}